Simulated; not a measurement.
{"formula": "Li2MgCdAs2", "space_group": "P-4m2", "property": "relaxed structure and formation energy", "method": {"name": "r²SCAN", "program": "dft", "known_error": "On compounds other than oxides and halides in our tests, it missed measured formation enthalpies by 0.06 eV per atom and volumes by 1.6% on average. Its competing phases and elements may have used any of our builds. Put on one zero, their energies agreed within 0.13 meV per atom in nine of ten, but about one magnetic run in fifty ended in another state."}, "notes": ["A learned potential took the relaxation's first steps, and DFT finished it. No distortion of lower symmetry was looked for, except any that an order of spins or orbitals brings, so the crystal may be unstable against one.", "The hull is built from a list of measured and predicted phases of these elements, in the same method. Most of those were relaxed by a learned potential and then loosely by DFT, which in a few left the potential's cell as it was.", "A label such as Li1 counts that element's sites, in the structure's order.", "Our list of phases has no other structure of this formula, so none was compared.", "The gap in r²SCAN is typically 20 to 30% too narrow, by our tests."], "structure": {"cell": {"a": 4.401, "c": 6.208}, "sites": [["Li", "1a", 0, 0, 0], ["Li", "1c", 0.5, 0.5, 0.5], ["Mg", "1b", 0.5, 0.5, 0], ["Cd", "1d", 0, 0, 0.5], ["As", "2g", 0, 0.5, 0.2416]], "relaxed_in": "r²SCAN", "before_relaxation": {"source": "a calculated one, made by putting other elements into a structure from the Materials Project or the Crystallography Open Database and relaxing it with the learned potential PET-OMat", "space_group": "P-4m2", "cell": {"a": 4.44, "c": 6.264}, "sites": [["Li", "1a", 0, 0, 0], ["Li", "1c", 0.5, 0.5, 0.5], ["Mg", "1b", 0.5, 0.5, 0], ["Cd", "1d", 0, 0, 0.5], ["As", "2g", 0, 0.5, 0.2408]]}}, "values": {"formation_energy_eV_per_atom": -0.74, "energy_above_hull_meV_per_atom": 2, "cohesive_energy_eV_per_atom": 2.69, "band_gap_eV": 1.34, "gap_is_direct": true, "least_direct_gap_eV": 1.34, "density_g_per_cm3": 4.15, "volume_Å3_per_atom": 20.04, "magnetic_order": "none", "dimensions_of_bonding": 3, "is_polar": false, "nearest_neighbours_Å": {"Li–As": 2.66, "Mg–As": 2.66, "Cd–As": 2.72}, "neighbours": {"Li1": "4 As at 2.66 Å, 2 Cd at 3.10 Å and 4 Mg at 3.11 Å [LiAs₄ tetrahedron]", "Li2": "4 As at 2.72 Å, 2 Mg at 3.10 Å and 4 Cd at 3.11 Å [LiAs₄ tetrahedron]", "Mg": "4 As at 2.66 Å [MgAs₄ tetrahedron]", "Cd": "4 As at 2.72 Å and 6 Li (2 at 3.10 and 4 at 3.11 Å) [CdAs₄ tetrahedron]", "As": "4 Li (2 at 2.66 and 2 at 2.72 Å), 2 Mg at 2.66 Å and 2 Cd at 2.72 Å [AsLi₄Mg₂Cd₂ cube]"}, "lowest_mixture_of_other_formulas": [{"formula": "LiCdAs", "space_group": "F-43m", "share_of_atoms": 0.5, "formation_energy_eV_per_atom": -0.589, "structure_is_from": "the Materials Project"}, {"formula": "LiMgAs", "space_group": "F-43m", "share_of_atoms": 0.5, "formation_energy_eV_per_atom": -0.894, "structure_is_from": "the Materials Project"}], "energy_above_that_mixture_meV_per_atom": 2}, "notes_on_the_results": {"notes": ["Through its 4 As, Li1 shares edges with 4 Mg and 2 Cd, and corners with 12 Li (Li–As–Li 109 to 111°) and 4 Cd. Through its 4 As, Li2 shares edges with 2 Mg and 4 Cd, and corners with 12 Li (Li–As–Li 108 to 109°) and 4 Mg. Through its 4 As, Mg shares edges with 6 Li, and corners with 4 Li, 4 Mg (Mg–As–Mg 111°) and 8 Cd. Through its 4 As, Cd shares edges with 6 Li, and corners with 4 Li, 8 Mg and 4 Cd (Cd–As–Cd 108°).", "The formation energy is relative to bcc Li, hcp Mg, hcp Cd and black As (not its usual form).", "The relaxed crystal is itself among the listed phases, one built by analogy with a form of Li₂MgCdP₂.", "No moments survive from a start with parallel spins.", "The band gap is direct, at Γ."]}, "run_times": {"relaxation_and_ground_state": ["r²SCAN single point, 2 runs (6 atoms): 9 s (72 k-points, spin-polarised) and 14 s (294 k-points) on 4 vCPUs.", "r²SCAN relaxation (6 atoms, 72 k-points, 5 steps): 14 s on 4 vCPUs (AMD EPYC).", "r²SCAN single point with band energies, 2 runs (6 atoms, 72 k-points): 9 s (bands at 3 k-points) and 19 s (bands at 78 k-points) on 4 vCPUs.", "Together these used 4.3 vCPU-minutes."]}}